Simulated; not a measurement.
{"formula": "Li3Ce3NpS8", "space_group": "R-3m", "property": "effective masses", "method": {"name": "r²SCAN without spin–orbit coupling or phonons, as the bare bands' conductivity masses, averaged over each edge's carriers at 300 K", "program": "The DFT code and BoltzTraP2 26.3.1"}, "notes": ["A carrier's mass is the harmonic mean over directions.", "The distance to the next band is the least at one k-point, among the states within 0.1 eV of the edge.", "A density-of-states mass is that of one band with both spins which would hold as many carriers.", "The moments are held in their order, which a real crystal may have lost at 300 K. Another order, even of nearly the same energy, can halve or double a heavy mass.", "Values are capped at 50 mₑ. A heavier mass is only rough, and the interpolation's noise can make it far too light.", "In reality an actinide's 5f bands are much changed by spin–orbit coupling and by correlation, which are left out, so the figures for any edge that is made of them are only a rough guide.", "Coordinates of k are in the reciprocal axes of the conventional cell.", "The remaining notes are on the crystal's structure and ground state.", "r²SCAN leaves the 4f electron of trivalent Ce at the Fermi level, which can make an insulator a metal. A partly filled 4f shell has several states in r²SCAN, and a calculation can end in one that is up to 0.1 eV per atom above the lowest.", "A partly filled 5f shell has several states in r²SCAN, and a calculation can end in one that is up to 0.1 eV per atom above the lowest, with another gap and another ranking of the magnetic orders.", "The ground state's moments on neptunium are the spins alone, without the orbital moments that spin–orbit coupling brings. The real moments on neptunium, and their order, may be quite different, or they may vanish.", "r²SCAN puts the filled 5f levels of neptunium too high and the empty ones too low, so the real gap may be much wider than r²SCAN's.", "r²SCAN can choose the wrong magnetic order, or give one to a crystal that really has none."], "caution": "Some of these results are doubtful; see the notes after them.", "values": {"electron_mass_mₑ": 6.2, "electron_masses_by_direction_mₑ": {"in the ab plane": 4.4, "along c": 31}, "electron_density_of_states_mass_mₑ": 6.6, "effective_density_of_conduction_states_at_300_K_per_cm3": 4.3e+20, "conduction_bottom_at": "zone-boundary point k = (0.5, 0, 0.5)", "distance_to_the_next_conduction_band_of_its_spin_eV": 0.02, "distance_to_the_conduction_bottom_of_the_other_spin_eV": 0.74, "hole_mass_mₑ": "over 50", "hole_masses_by_direction_mₑ": {"in the ab plane": "over 50", "along c": "over 50"}, "hole_density_of_states_mass_mₑ": 22, "effective_density_of_valence_states_at_300_K_per_cm3": 2.5e+21, "valence_top_at": "zone-boundary point k = (0, 0.5, 1)", "distance_to_the_next_valence_band_of_its_spin_eV": 0.0, "distance_to_the_valence_top_of_the_other_spin_eV": 1.84}, "structure": {"cell": {"a": 8.231, "c": 18.322}, "sites": [["Li", "9d", 0.5, 0, 0.5], ["Ce", "9e", 0.5, 0, 0], ["Np", "3a", 0, 0, 0], ["S", "6c", 0, 0, 0.2487], ["S", "18h", 0.1579, 0.8421, 0.0817]], "relaxed_in": "r²SCAN", "starting_structure": "a calculated one from the Alexandria database"}, "ground_state": {"method": "r²SCAN", "program": "dft", "energy_above_hull_meV_per_atom": 52, "magnetic_order": "ferromagnetic", "kind_of_order_is_decided_in_this_method": false}, "notes_on_the_results": {"notes": ["Holes, whose edge lies at the zone-boundary point k = (0, 0.5, 1): 56 mₑ in the ab plane and 190 along c, with a harmonic mean of 74. Their density-of-states mass, that of one band with both spins which would hold as many carriers as all their valleys do, is 21.7 mₑ. At the edge's own wavevector, the next band of its spin lies 0.08 eV lower. Among the states within 0.1 eV of the edge, that vertical distance falls to zero. The other spin's edge lies about 1.84 eV lower.", "HSE06 puts the valence top at zone-boundary point k = (0, 0, 1.5), so the holes' masses may differ from these.", "The gap of these bands, 0.23 eV, is well under HSE06's, 2.58, so their edges may be other states than the real ones, or have other shapes.", "The conduction band may be cerium's 4f, which r²SCAN misplaces.", "The remaining notes are on the crystal's structure and ground state.", "The magnetic order is undecided, since the runs disagree on how the lowest states rank.", "The magnetic order is in doubt, since the runs that ranked the orders may have filled the orbitals differently."], "on_the_method": {"known_error": "We have no test on magnets or on bands as narrow as its electrons' and holes', whose masses depend strongly on the functional, and whose real carriers often hop as small polarons."}}, "run_times": {"this_property": ["r²SCAN single point with band energies, 4 runs (15 atoms, 7×7×7 k-mesh, spin-polarised): from 99 s (bands at 26 k-points) to 4.0 min (bands at 320 k-points) on 16 vCPUs (Intel Xeon), summing to 12 min.", "BoltzTraP2, band interpolation and Boltzmann transport (15 atoms, 7 bands, 153 irreducible k-points): 4 s on 4 vCPUs (AMD EPYC).", "Together these used 3.1 vCPU-hours."]}}